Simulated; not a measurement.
{"film": "amorphous GeO₂", "guest": "Sr", "charge": "+2", "method": "Plane-wave PAW DFT in our DFT code, at Γ, in fixed periodic cells with one added atom of the guest. Many starts were proposed by a learned potential, and r²SCAN found every structure here, with a cutoff of 330 eV, coarse grids and a held total spin. Energies are single points at those structures, with a free spin and the program's search for lower electronic states, in r²SCAN, r²SCAN+rVV10 and PBEsol at 570 eV, and in HSE06 and DD-PBE0 at 510 eV. (The cutoffs are smooth, and the program's warnings quote their upper ends, 10% higher.) Another method may prefer another site, spin or path than r²SCAN's. DD-PBE0 is PBE0 with 1/ε∞ of exact exchange, here 0.4. A full shell with a wide gap was tested for a magnetic state only in r²SCAN. There is no spin–orbit coupling, and no thermal or zero-point term. A cell's highest filled and lowest empty Kohn–Sham levels are given where they lie at the guest, shifted for its images, which can put them outside the gap.", "cells": "The film is modelled by 6 periodic cells, with no surface, which were chosen from 11 for a low energy and a wide gap. First the learned potential PET-MAD-S 1.6 quenched them from the melt at a median rate of about 60 K/ps, with springs to keep hot anions from pairing. r²SCAN, in an earlier build of our DFT code, then aged each by keeping whichever of over 100 local disturbances lowered it, and r²SCAN+rVV10 relaxed it to zero stress. This record uses 2 of them.", "check_against_measurements": "This film and charge haven't been checked. In the method's main check, which it missed, singly charged ions' barriers in SiO₂ and As₂Se₃ were about a quarter too low. Six looser comparisons were from 56% too low to 31% too high, and four disputed or doubtful measurements were missed by factors of 2 to 9.", "known_errors": "Cells' barriers scatter by a median 21% of their mean. A missed chain leaves a barrier too high, and a missed site too low. Searched twice as hard from another seed, 11 barriers under 2.8 eV moved by a mean of 7% (37% at worst). Higher ones are usually too high: 11 moved by a mean of 12% (39% at worst), mostly downwards. The RPA, at r²SCAN's structures, differed from 113 full shells' barriers by a mean of 4%, and VASP's r²SCAN from 14 barriers by 1%. In cells four times as large, 9 barriers at charge +1 moved by a mean of 1.4%, and 3 other saddles weren't found again. Real films have rarer and deeper traps, and other defects, than a few small cells do.", "film_alone": {"atoms_in_a_cell": {"Ge": 36, "O": 72}, "density_g_per_cm3": 3.45, "r²SCAN_permittivity_at_Γ_as_a_median_of_three_cells": {"static": 5.12, "optical": 2.5}, "gap_at_Γ_eV": {"r²SCAN": 4.08, "r²SCAN+rVV10": 4.04, "PBEsol": 3.39, "HSE06": 5.33, "DD-PBE0": 7.73}}, "definitions": "A cell's barrier is the highest top on the lowest chain of hops found that takes the guest from its lowest site to a site at least 10 Å away, and counts from the lowest site. The search, in r²SCAN, pulled the guest from the low sites in many directions, ran elastic bands between some of them, converged the saddles that mattered, and relaxed to both sides of each. The other methods were run only at the first site and r²SCAN's one or two highest tops, so they can miss their own highest. It's that atom's own barrier, with no field and no other defect. The charge is the whole cell's, and the barrier has no correction for its images. The film's strain energy is that of its atoms as they stand, with the guest taken away, over the untouched film. Its lasting change compares the last site with the first, each emptied and relaxed. Two of the film's atoms count as bonded up to 0.33 Å over their covalent radii's sum, unless both are Si, Ge, B or P and they share two or more N, O or C neighbours. A bond is listed as broken or made only if their distance also changes by over 0.5 Å, and a metal's contacts with metals, Si or Ge aren't listed.", "this_charge's_mean_energy_over_the_stablest_at_mid-gap_eV": {"r²SCAN": 0.0, "HSE06": 0.0}, "mean_barrier_eV": {"r²SCAN": 0.71, "r²SCAN+rVV10": 0.73, "PBEsol": 0.72, "HSE06": 0.7, "DD-PBE0": 0.71}, "methods_spread_percent_of_r²SCAN's": 4, "methods_agree_on_the_cells'_order": true, "rates": {"about": "log₁₀ of the rate a second of such a move, from each method's mean barrier, with an assumed prefactor of 10¹³ a second, no field, and the film and the charge unchanged. An error of 0.2 eV is 1.5 powers of ten at 400 °C.", "100 °C": {"r²SCAN": 3.4, "r²SCAN+rVV10": 3.1, "PBEsol": 3.3, "HSE06": 3.5, "DD-PBE0": 3.4, "r²SCAN's_slowest_and_fastest_cells": [1.5, 5.2]}, "400 °C": {"r²SCAN": 7.7, "r²SCAN+rVV10": 7.5, "PBEsol": 7.6, "HSE06": 7.8, "DD-PBE0": 7.7, "r²SCAN's_slowest_and_fastest_cells": [6.6, 8.7]}}, "by_cell": {"cell 1": {"search": "219 pulls and 10 bands met 28 sites and 10 converged saddles, in 3,997 force calls, until nothing was left to try.", "barrier_eV": {"r²SCAN": 0.58, "r²SCAN+rVV10": 0.56, "PBEsol": 0.49, "HSE06": 0.59, "DD-PBE0": 0.55}, "r²SCAN": {"lowest_site": {"film's_bonds_changed": "none", "neighbours_Å": "O 2.56, O 2.62, O 2.63, O 2.64, O 2.94, O 3.05", "guest's_Bader_charge_e": 1.76, "cell's_moment_μB": 0, "film's_strain_energy_eV": 1.19, "atoms_within_3.6_Å_of_the_guest_xyz": "O 1.85 -0.77 -1.59; O -2.39 0.99 -0.47; O 0.79 1.37 2.09; O -0.22 2.30 -1.29; O 2.25 -1.69 0.83; O -2.40 -1.58 -1.04; O -0.20 -0.40 -3.40; Ge -1.97 2.40 -1.49; Ge 2.63 -2.19 -0.81"}, "highest_top": {"distance_from_the_lowest_site_Å": 5.1, "film's_bonds_changed_since_then": "none", "neighbours_Å": "O 2.46, O 2.50, O 2.52, O 2.56, O 2.56", "guest's_Bader_charge_e": 1.73, "cell's_moment_μB": 0, "film's_strain_energy_eV": 1.39, "atoms_within_3.6_Å_of_the_guest_xyz": "O -1.39 0.38 2.00; O -0.75 -2.38 0.12; O -0.40 1.15 -2.21; O 0.54 -1.52 -1.98; O 0.43 2.52 -0.06; Ge 0.63 2.57 -1.81; Ge 0.45 -3.04 -1.05; O 1.97 -2.93 -0.21"}, "hops": [{"top_eV": 0.28, "neighbours_at_the_top_Å": "O 2.63, O 2.66, O 2.76, O 2.80", "next_site_eV": 0.11, "neighbours_there_Å": "O 2.52, O 2.58, O 2.76, O 2.79, O 2.82, O 2.95", "guest_moves_Å": 2.3, "film's_largest_move_Å": 0.5}, {"top_eV": 0.35, "neighbours_at_the_top_Å": "O 2.58, O 2.62, O 2.69, O 2.83, O 3.17", "next_site_eV": 0.19, "neighbours_there_Å": "O 2.42, O 2.48, O 2.62, O 2.65, O 2.85, O 2.87, O 3.02", "guest_moves_Å": 4.5, "film's_largest_move_Å": 0.5, "lesser_sites_passed": 2}, {"top_eV": 0.58, "neighbours_at_the_top_Å": "O 2.46, O 2.50, O 2.52, O 2.56, O 2.56", "next_site_eV": 0.41, "neighbours_there_Å": "O 2.61, O 2.62, O 2.67, O 2.77, O 2.90, O 3.05, O 3.20", "guest_moves_Å": 3.4, "film's_largest_move_Å": 0.7, "lesser_sites_passed": 1}, {"top_eV": 0.48, "neighbours_at_the_top_Å": "O 2.47, O 2.47, O 2.50, O 2.98, O 2.98", "next_site_eV": 0.1, "neighbours_there_Å": "O 2.49, O 2.49, O 2.51, O 2.52, O 2.68, O 2.92, O 3.03", "guest_moves_Å": 2.3, "film's_largest_move_Å": 0.7}, {"top_eV": 0.42, "neighbours_at_the_top_Å": "O 2.49, O 2.51, O 2.67, O 2.67, O 2.70, O 2.87", "next_site_eV": 0.39, "neighbours_there_Å": "O 2.55, O 2.62, O 2.65, O 2.71, O 2.72, O 2.90, O 3.05", "guest_moves_Å": 2.3, "film's_largest_move_Å": 0.8}], "film's_bonds_changed_at_the_end": "none", "lasting_change_in_the_film_eV": 0.0}}, "cell 2": {"search": "337 pulls and 19 bands met 40 sites and 25 converged saddles, in 7,632 force calls, of which the last 3,770 gained little or nothing.", "barrier_eV": {"r²SCAN": 0.85, "r²SCAN+rVV10": 0.9, "PBEsol": 0.95, "HSE06": 0.81, "DD-PBE0": 0.86}, "r²SCAN": {"lowest_site": {"film's_bonds_changed": "none", "neighbours_Å": "O 2.49, O 2.52, O 2.60, O 2.63, O 2.64, O 2.72", "guest's_Bader_charge_e": 1.72, "cell's_moment_μB": 0, "film's_strain_energy_eV": 1.43, "atoms_within_3.6_Å_of_the_guest_xyz": "O -1.43 1.84 -0.88; O -1.09 1.08 2.00; O -0.02 -1.30 2.25; O 1.95 0.15 -1.76; O 1.66 2.05 0.14; O -0.60 0.05 -2.65; Ge 1.03 -0.28 -3.22; Ge 2.67 1.69 -1.27; Ge -1.49 1.57 -2.64; Ge -0.93 -0.15 3.29; O 2.54 -1.93 1.25; Ge 1.16 -2.66 2.07"}, "highest_top": {"distance_from_the_lowest_site_Å": 3.7, "film's_bonds_changed_since_then": "none", "neighbours_Å": "O 2.58, O 2.58, O 2.68, O 3.19", "guest's_Bader_charge_e": 1.8, "cell's_moment_μB": 0, "film's_strain_energy_eV": 1.06, "atoms_within_3.6_Å_of_the_guest_xyz": "O 1.08 -0.37 2.32; O 1.76 1.11 -1.53; O -2.12 -1.64 -0.08; O 2.01 -2.40 0.63; O -0.05 3.04 -1.16; Ge 1.69 -2.06 2.33; O -3.31 0.65 1.18"}, "hops": [{"top_eV": 0.85, "neighbours_at_the_top_Å": "O 2.58, O 2.58, O 2.68, O 3.19", "next_site_eV": 0.63, "neighbours_there_Å": "O 2.48, O 2.60, O 2.63, O 2.76, O 2.81, O 2.92, O 3.19", "guest_moves_Å": 8.3, "film's_largest_move_Å": 0.5, "lesser_sites_passed": 6}, {"top_eV": 0.78, "neighbours_at_the_top_Å": "O 2.54, O 2.62, O 2.78, O 2.85, O 2.98, O 3.03", "next_site_eV": 0.17, "neighbours_there_Å": "O 2.48, O 2.55, O 2.57, O 2.60, O 2.75, O 2.83, O 2.90", "guest_moves_Å": 2.8, "film's_largest_move_Å": 0.5}, {"top_eV": 0.37, "neighbours_at_the_top_Å": "O 2.44, O 2.56, O 2.56, O 2.57, O 2.70, O 2.86, O 3.19", "next_site_eV": 0.11, "neighbours_there_Å": "O 2.49, O 2.52, O 2.58, O 2.58, O 2.60, O 2.72, O 2.78", "guest_moves_Å": 2.3, "film's_largest_move_Å": 0.5}], "film's_bonds_changed_at_the_end": "none", "lasting_change_in_the_film_eV": 0.0}}}, "run_times": ["further relaxations at one charge, in r²SCAN at the searches' cutoff, in our DFT code, 2 runs (109 atoms): 52 to 55 s each on one H100.", "a stretch of the search for hops, in r²SCAN at the searches' cutoff, in our DFT code, 2 runs (109 atoms): 446 to 843 s each on one H100.", "single points in r²SCAN, with the search for lower states, in our DFT code, 5 runs (108 to 109 atoms): 185 to 520 s each on 8 vCPUs (AMD EPYC 9755).", "single points in r²SCAN, then r²SCAN+rVV10, then PBEsol, with the search for lower states, in our DFT code, 6 runs (109 atoms): 114 to 289 s each on 8 vCPUs (AMD EPYC 9755).", "single points in HSE06, then DD-PBE0, with the search for lower states, in our DFT code, 6 runs (109 atoms): 17 to 29 s each on one H100.", "relaxations of the film with the guest taken out, in r²SCAN at the searches' cutoff, in our DFT code, 2 runs (108 atoms): 371 to 555 s each on 4 vCPUs (AMD EPYC 9755)."]}